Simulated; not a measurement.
{"film": "amorphous GeO₂", "guest": "Be", "method": "Plane-wave PAW DFT in our DFT code, at Γ, in fixed periodic cells with one added atom of the guest. Many starts were proposed by a learned potential, and r²SCAN found every structure here, with a cutoff of 330 eV, coarse grids and a held total spin. Energies are single points at those structures, with a free spin and the program's search for lower electronic states, in r²SCAN, r²SCAN+rVV10 and PBEsol at 570 eV, and in HSE06 and DD-PBE0 at 510 eV. (The cutoffs are smooth, and the program's warnings quote their upper ends, 10% higher.) Another method may prefer another site, spin or path than r²SCAN's. DD-PBE0 is PBE0 with 1/ε∞ of exact exchange, here 0.4. A full shell with a wide gap was tested for a magnetic state only in r²SCAN. There is no spin–orbit coupling, and no thermal or zero-point term. A cell's highest filled and lowest empty Kohn–Sham levels are given where they lie at the guest, shifted for its images, which can put them outside the gap.", "cells": "The film is modelled by 6 periodic cells, with no surface, which were chosen from 11 for a low energy and a wide gap. First the learned potential PET-MAD-S 1.6 quenched them from the melt at a median rate of about 60 K/ps, with springs to keep hot anions from pairing. r²SCAN, in an earlier build of our DFT code, then aged each by keeping whichever of over 100 local disturbances lowered it, and r²SCAN+rVV10 relaxed it to zero stress. This record uses 2 of them.", "check_against_measurements": "We found no measured energy of solution or charge level to check these against. Ten ions' bonds in silica, two silicate glasses and As₂Se₃ were a mean of 3.7% from those in X-ray absorption, and mostly too long, which missed our mark of 3%. The measured ions have compensating charges nearby, which these lack, and six are in a glass of another composition.", "known_errors": "Cells scatter by a median 0.14 eV, and in 10 trials another seed's first search moved the stablest energy by a mean of 0.15 eV (each about 6% of a typical one), and at worst by 0.65 eV. In cells four times as large, 9 energies at charge +1 moved by a mean of 0.02 eV (about 1%), 16 at +2 by 0.10 eV (2%), and 10 at higher charges by 0.25 eV (5%), and at worst by 0.53 eV. About a tenth of charged sites have a potential that is centred away from the guest, and can be further off. VASP's r²SCAN, at the same structures, differed from 21 energies of solution by a mean of 0.04 eV (1.5%). A search twice as hard found a site over 0.1 eV lower for 16 of 81 charges, and ended that much higher for 3. Real films have rarer and deeper sites, and other defects, than a few small cells do, and their density may differ.", "film_alone": {"atoms_in_a_cell": {"Ge": 36, "O": 72}, "density_g_per_cm3": 3.45, "r²SCAN_permittivity_at_Γ_as_a_median_of_three_cells": {"static": 5.12, "optical": 2.5}, "gap_at_Γ_eV": {"r²SCAN": 4.08, "r²SCAN+rVV10": 4.04, "PBEsol": 3.39, "HSE06": 5.33, "DD-PBE0": 7.73}}, "definitions": "An energy of solution is that of moving one atom from its own crystal (hcp Be, relaxed in each semilocal method on a dense mesh), or from the vacuum, to the lowest site found in a cell. Any electrons go to or from the middle of that method's gap. A real contact sets another Fermi level, and each eV higher adds the charge × 1 eV, so a negative energy needn't mean that the metal dissolves. A charge is the whole cell's, and needn't be the guest's oxidation state. Its images are corrected by Kumagai and Oba's scheme. Charges from 0 to +2 were tried. A learned potential relaxed over 100 starts in a cell, in its voids and its bonds, and at each charge r²SCAN relaxed the lowest few and some others. The guest replaces no atom, so a slow reaction with the film could end lower. A charge has values only if r²SCAN leaves no loose electron, hole or spin in the film in at least half of the cells, though the film's own bonds may take up or give a pair of electrons. A level under 0 or over the gap lies in a band. Two of the film's atoms count as bonded up to 0.33 Å over their covalent radii's sum, unless both are Si, Ge, B or P and they share two or more N, O or C neighbours. A bond is listed as broken or made only if their distance also changes by over 0.5 Å, and a metal's contacts with metals, Si or Ge aren't listed.", "stablest_charge_at_mid-gap": {"r²SCAN": "0", "r²SCAN+rVV10": "0", "PBEsol": "+2", "HSE06": "+2", "DD-PBE0": "+2"}, "its_mean_energy_of_solution_eV": {"from_its_crystal": {"r²SCAN": -2.82, "r²SCAN+rVV10": -2.86, "PBEsol": -2.66}, "from_the_free_atom": {"r²SCAN": -6.62, "r²SCAN+rVV10": -6.74, "PBEsol": -6.64, "HSE06": -6.71, "DD-PBE0": -7.09}}, "mean_charge_levels_over_the_valence_edge_eV": {"r²SCAN": {"+2/0": 1.93}, "r²SCAN+rVV10": {"+2/0": 1.93}, "PBEsol": {"+2/0": 1.71}, "HSE06": {"+2/0": 2.85}, "DD-PBE0": {"+2/0": 4.29}}, "methods_agree_on": {"the_stablest_charge": false, "the_sign_from_its_crystal": true, "the_sign_from_the_free_atom": true}, "by_charge": {"0": {"mean_from_its_crystal_eV": {"r²SCAN": -2.82, "r²SCAN+rVV10": -2.86, "PBEsol": -2.64}, "mean_from_the_free_atom_eV": {"r²SCAN": -6.62, "r²SCAN+rVV10": -6.74, "PBEsol": -6.63, "HSE06": -6.35, "DD-PBE0": -6.24}, "r²SCAN_lowest_sites": {"cell 1": {"from_its_crystal_eV": -2.8, "film's_bonds_changed": {"broken": {"Ge–O": 1}}, "neighbours_Å": "O 1.46, O 1.59, O 1.61", "guest's_Bader_charge_e": 1.77, "cell's_moment_μB": 0, "highest_filled_level": {"over_the_film's_valence_edge_eV": 0.75, "share_on_the_guest": 0.01}, "atoms_within_3.6_Å_of_the_guest_xyz": "O 0.70 0.86 -0.95; O -0.26 -1.56 0.17; O -0.99 0.46 1.18; O 2.31 -0.55 0.80; Ge -1.15 -1.43 1.96; Ge -2.44 1.44 0.92; Ge 0.73 1.90 -2.28; Ge -0.22 -3.07 -0.68; O 0.45 -1.68 2.74; O -2.46 2.19 -0.65; Ge 2.04 -1.09 2.48; O -0.85 1.72 -3.03"}, "cell 2": {"from_its_crystal_eV": -2.85, "film's_bonds_changed": {"broken": {"Ge–O": 1}}, "neighbours_Å": "O 1.47, O 1.55, O 1.59", "guest's_Bader_charge_e": 1.76, "cell's_moment_μB": 0, "highest_filled_level": {"over_the_film's_valence_edge_eV": 0.86, "share_on_the_guest": 0.01}, "atoms_within_3.6_Å_of_the_guest_xyz": "O 0.23 0.58 1.33; O 1.02 -0.56 -1.03; O -1.18 0.46 -0.97; Ge 0.22 0.78 -2.44; Ge 0.13 2.28 1.56; O 0.83 2.23 -1.47; Ge -2.04 1.94 -0.55; Ge 2.71 -0.99 -1.11; O -1.05 2.97 0.46; O -3.17 -0.67 1.49"}}}, "+1": {"mean_from_its_crystal_eV": {"r²SCAN": -2.22, "r²SCAN+rVV10": -2.3, "PBEsol": -2.14}, "mean_from_the_free_atom_eV": {"r²SCAN": -6.02, "r²SCAN+rVV10": -6.19, "PBEsol": -6.12, "HSE06": -5.89, "DD-PBE0": -6.02}, "r²SCAN_lowest_sites": {"cell 1": {"from_its_crystal_eV": -2.11, "charge_correction_in_that_eV": 0.31, "film's_bonds_changed": {"broken": {"Ge–O": 1}}, "neighbours_Å": "O 1.45, O 1.60, O 1.61", "guest's_Bader_charge_e": 1.76, "cell's_moment_μB": 1.0, "lowest_empty_level": {"over_the_film's_valence_edge_eV": 1.84, "share_on_the_guest": 0.01}, "atoms_within_3.6_Å_of_the_guest_xyz": "O -0.21 1.31 -0.58; O -1.06 -1.19 0.22; O 1.26 -0.25 0.97; O 1.07 -0.88 -2.54; Ge -2.02 -1.09 1.83; Ge 2.89 0.48 0.64; Ge -0.27 2.22 -2.01; O -2.33 0.64 1.79; Ge 0.97 -0.84 2.73; Ge -1.20 -2.83 -0.50; O -0.64 -1.45 2.88; O 2.80 1.59 -0.69; O -1.25 -2.52 -2.20"}, "cell 2": {"from_its_crystal_eV": -2.34, "charge_correction_in_that_eV": 0.34, "film's_bonds_changed": {"broken": {"Ge–O": 1}}, "neighbours_Å": "O 1.52, O 1.69, O 1.70, O 1.75", "guest's_Bader_charge_e": 1.77, "cell's_moment_μB": 1.0, "guest's_Hirshfeld_moment_μB": 0.01, "highest_filled_level": {"over_the_film's_valence_edge_eV": 0.53, "share_on_the_guest": 0.0}, "lowest_empty_level": {"over_the_film's_valence_edge_eV": 2.06, "share_on_the_guest": 0.0}, "atoms_within_3.6_Å_of_the_guest_xyz": "O -1.23 0.59 -0.67; O -0.34 -1.27 1.07; O 0.74 -0.88 -1.25; O 1.10 1.07 0.84; Ge -0.70 -1.80 -2.07; Ge 2.76 0.27 0.85; Ge -2.82 0.88 -0.13; Ge 0.98 -2.18 1.94; Ge -2.00 -1.99 1.36; Ge 0.78 1.83 2.48; O -0.33 0.65 3.10; O -2.84 0.04 1.50; Ge 2.42 -1.36 -1.64; O 2.39 -1.13 1.85; O 3.29 -0.15 -0.73; O -2.95 -1.90 -0.07"}}}, "+2": {"mean_from_its_crystal_eV": {"r²SCAN": -2.61, "r²SCAN+rVV10": -2.69, "PBEsol": -2.66}, "mean_from_the_free_atom_eV": {"r²SCAN": -6.41, "r²SCAN+rVV10": -6.57, "PBEsol": -6.64, "HSE06": -6.71, "DD-PBE0": -7.09}, "r²SCAN_lowest_sites": {"cell 1": {"from_its_crystal_eV": -2.74, "charge_correction_in_that_eV": 1.22, "film's_bonds_changed": "none", "neighbours_Å": "O 1.62, O 1.65, O 1.70, O 1.81", "guest's_Bader_charge_e": 1.78, "cell's_moment_μB": 0, "atoms_within_3.6_Å_of_the_guest_xyz": "O 1.05 -0.24 1.22; O -1.35 -0.94 -0.01; O -0.41 1.61 0.39; O 0.94 -0.99 -1.20; Ge 0.81 -1.81 2.07; O -0.17 1.15 -2.64; Ge -2.16 -1.15 1.64; Ge 2.54 0.81 1.28; Ge 2.55 -0.24 -1.58; O 2.81 1.04 -0.43; Ge 0.90 -2.82 -0.91; Ge -1.93 -1.96 -1.45; Ge -1.73 2.57 -0.45; Ge 0.16 2.53 1.92; O -0.82 -1.61 2.64; O 1.07 -3.00 0.83; O -2.61 1.45 -1.42; O -2.82 0.42 1.78; Ge -1.87 0.79 -2.87; O 1.90 2.25 2.00; O -0.71 -3.18 -1.50"}, "cell 2": {"from_its_crystal_eV": -2.48, "charge_correction_in_that_eV": 1.16, "film's_bonds_changed": "none", "neighbours_Å": "O 1.61, O 1.61, O 1.73, O 1.75", "guest's_Bader_charge_e": 1.77, "cell's_moment_μB": 0, "atoms_within_3.6_Å_of_the_guest_xyz": "O 0.95 -1.23 -0.38; O -1.57 -0.16 -0.33; O 0.10 1.41 -0.99; O 0.27 -0.27 1.71; Ge 1.40 -1.72 1.33; Ge -1.68 1.36 -1.42; Ge -2.73 -0.99 0.79; Ge -0.94 0.19 3.02; Ge 1.86 -1.78 -1.85; O -2.49 -0.24 2.35; Ge 0.87 2.77 -1.98; O 2.99 -1.13 1.56; O 2.39 -0.33 -2.63"}}}}, "doubts": ["Some of these results are doubtful; see the notes after them."], "notes_on_the_results": {"doubts": ["No lower charge than the stablest was tried."]}, "run_times": ["the guest's starting places, by geometry alone, 2 runs: 8 to 15 s each on 4 vCPUs (AMD EPYC 9755).", "relaxations with a learned potential, and not DFT, 12 runs (109 atoms): 7 to 23 s each on one shared H100.", "relaxations at each charge, in r²SCAN at the searches' cutoff, in our DFT code, 2 runs (109 atoms): 83 to 104 s each on one H100.", "single points in r²SCAN, then r²SCAN+rVV10, then PBEsol, with the search for lower states, in our DFT code, 8 runs (108 to 109 atoms): 54 to 628 s each on 8 vCPUs (AMD EPYC, AMD EPYC 9755).", "single points in HSE06, then DD-PBE0, with the search for lower states, in our DFT code, 2 runs (108 atoms): 15 s each on one H200.", "relaxations at each charge, in r²SCAN at the searches' cutoff, in our DFT code (109 atoms): 1,006 s on 4 vCPUs (AMD EPYC 9755).", "single points in HSE06, then DD-PBE0, with the search for lower states, in our DFT code, 6 runs (109 atoms): 15 to 41 s each on one H100.", "relaxations of the film with the guest taken out, in r²SCAN at the searches' cutoff, in our DFT code, 2 runs (108 atoms): 450 to 593 s each on 4 vCPUs (AMD EPYC 9755).", "single points in r²SCAN, with the search for lower states, in our DFT code (108 atoms): 150 s on 8 vCPUs (AMD EPYC 9755).", "the free atom in r²SCAN, in our DFT code (1 atoms): 161 s on 8 vCPUs (AMD EPYC).", "the free atom in r²SCAN+rVV10, in our DFT code (1 atoms): 165 s on 8 vCPUs (AMD EPYC).", "the free atom in PBEsol, in our DFT code (1 atoms): 28 s on 8 vCPUs (AMD EPYC).", "the free atom in HSE06, in our DFT code (1 atoms): 61 s on 8 vCPUs (AMD EPYC).", "the free atom in DD-PBE0, in our DFT code (1 atoms): 52 s on 8 vCPUs (AMD EPYC 9755).", "the guest's own crystal, relaxed in r²SCAN, in our DFT code (2 atoms): 19 s on 8 vCPUs (AMD EPYC).", "the guest's own crystal, relaxed in r²SCAN+rVV10, in our DFT code (2 atoms): 23 s on 8 vCPUs (AMD EPYC).", "the guest's own crystal, relaxed in PBEsol, in our DFT code (2 atoms): 16 s on 8 vCPUs (AMD EPYC)."]}